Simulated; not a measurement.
{"formula": "MgZr4O9", "space_group": "C2/m", "property": "phonon spectrum", "method": {"name": "harmonic phonons by finite displacements in r²SCAN", "program": "The DFT code for the forces and phonopy 4.13 for the interpolation, with our own scripts for the force constants and sums", "known_error": "In our tests of r²SCAN on insulators without moments, the highest optical frequency at Γ, without any longitudinal shift, was typically 1.3% from the measured one (91 crystals) and the entropy at 298 K 1.2% (62), with nine in ten within about 6 and 4%, but one soft polar mode was 30% too low."}, "notes": ["The force constants are from frozen waves at 6 distinct wavevectors, on a superlattice that is at least 6 Å across.", "The LO–TO splitting is from Born charges and ε∞ found by perturbation theory with r²SCAN.", "The optical frequencies at Γ are without the shift of the longitudinal modes.", "On a superlattice under 10 Å across the displacements may be off by 5% or more, since it has few of the long waves on which they rest.", "The sums over the modes are given whether or not the crystal survives to each temperature, and leave out anharmonicity and thermal expansion.", "An instability between the calculated wavevectors could be missed, as could a weak one to a uniform strain.", "The Debye temperature is that of a Debye spectrum with the same mean frequency, and can lie far from the usual one, which rests on the sound waves.", "The dispersion's lines are in the reciprocal axes of the conventional cell, and run from Γ up to the wave that doubles the primitive cell. A point with * is interpolated, which is least sure for the lowest branches, and can make a real mode imaginary. At ζ = 0 the longitudinal modes have their shift for that direction. On a superlattice under 10 Å across, a low mode with * can be off by half or more, as one was in our test of HfVGe.", "Wavevectors q are in the reciprocal axes of the conventional cell.", "The remaining notes are on the crystal's structure and ground state.", "The gap in r²SCAN is typically 20 to 30% too narrow, by our tests."], "structure": {"cell": {"a": 32.286, "b": 3.423, "c": 5.978, "beta": 91.38}, "sites": [["Mg", "2a", 0, 0, 0], ["Mg", "2d", 0, 0.5, 0.5], ["Zr", "4i", 0.0793, 0, 0.679], ["Zr", "4i", 0.1874, 0, 0.3978], ["Zr", "4i", 0.2937, 0, 0.1156], ["Zr", "4i", 0.4003, 0, 0.8212], ["O", "4i", 0.0169, 0, 0.7016], ["O", "4i", 0.0653, 0, 0.0602], ["O", "4i", 0.1226, 0, 0.3966], ["O", "4i", 0.179, 0, 0.7609], ["O", "4i", 0.2289, 0, 0.1201], ["O", "4i", 0.2857, 0, 0.4776], ["O", "4i", 0.3349, 0, 0.8364], ["O", "4i", 0.3946, 0, 0.1773], ["O", "4i", 0.4391, 0, 0.5491]], "relaxed_in": "r²SCAN", "starting_structure": "a calculated one from the Alexandria database"}, "values": {"has_imaginary_modes": false, "highest_frequency_cm-1": 791, "optical_frequencies_at_gamma_cm-1": [62, 78, 78, 83, 101, 122, 123, 125, 135, 145, 145, 157, 159, 163, 181, 184, 192, 196, 207, 214, 231, 235, 240, 259, 272, 273, 276, 288, 292, 303, 305, 306, 318, 322, 323, 341, 345, 347, 349, 349, 360, 382, 384, 385, 406, 417, 418, 432, 434, 437, 443, 456, 468, 473, 478, 479, 486, 494, 500, 519, 519, 537, 539, 539, 545, 546, 553, 591, 614, 619, 628, 638, 642, 655, 660, 664, 687, 691, 699, 707, 764], "highest_longitudinal_frequency_at_gamma_cm-1": 791, "frequencies_at_zone_boundary_cm-1": {"q = (1, 0, 0)": [31, 42, 43, 44, 65, 68, 86, 99, 103, 118, 135, 145, 145, 157, 159, 162, 163, 175, 181, 186, 201, 206, 220, 228, 241, 242, 254, 270, 279, 280, 286, 291, 299, 302, 309, 318, 326, 327, 338, 345, 348, 351, 355, 370, 373, 385, 397, 412, 413, 424, 424, 429, 438, 442, 466, 472, 478, 483, 484, 491, 494, 515, 524, 528, 531, 539, 539, 553, 569, 580, 615, 619, 628, 636, 643, 654, 658, 664, 689, 691, 695, 707, 710, 780], "q = (1, 0, 1/2)": [76, 94, 97, 100, 104, 106, 116, 117, 123, 124, 131, 147, 149, 149, 156, 163, 166, 178, 190, 191, 201, 202, 213, 220, 227, 240, 256, 256, 263, 268, 277, 281, 313, 313, 318, 326, 328, 342, 353, 355, 362, 369, 377, 384, 384, 394, 394, 398, 419, 420, 437, 437, 438, 440, 447, 451, 463, 466, 478, 481, 483, 523, 531, 535, 537, 540, 540, 549, 553, 581, 600, 613, 621, 628, 648, 656, 665, 666, 684, 690, 693, 699, 709, 782], "q = (0, 0, 1/2)": [85, 92, 98, 101, 102, 108, 111, 114, 118, 122, 138, 145, 147, 152, 156, 157, 178, 180, 188, 191, 197, 202, 211, 224, 231, 242, 246, 251, 267, 270, 281, 283, 312, 312, 316, 322, 326, 341, 350, 360, 371, 372, 382, 382, 384, 387, 396, 400, 402, 414, 438, 438, 439, 448, 449, 453, 458, 465, 478, 483, 490, 519, 535, 540, 540, 541, 543, 547, 555, 557, 603, 613, 621, 628, 653, 660, 661, 662, 688, 689, 691, 699, 709, 782], "q = (1/2, 1/2, 1/2)": [129, 151, 151, 155, 156, 161, 162, 164, 164, 166, 168, 173, 175, 183, 184, 196, 202, 214, 237, 238, 245, 253, 254, 254, 267, 268, 275, 281, 282, 294, 297, 316, 316, 321, 326, 327, 334, 336, 347, 349, 351, 356, 356, 363, 363, 378, 381, 390, 395, 412, 423, 424, 436, 439, 447, 456, 484, 491, 492, 502, 503, 509, 511, 514, 515, 529, 529, 555, 555, 563, 563, 569, 573, 573, 609, 650, 666, 671, 672, 696, 696, 708, 708, 748], "q = (1/2, 1/2, 0)": [133, 141, 148, 148, 152, 153, 164, 166, 166, 187, 189, 195, 196, 202, 206, 212, 213, 235, 242, 242, 244, 250, 252, 254, 256, 262, 264, 270, 278, 279, 286, 289, 298, 299, 307, 309, 311, 312, 320, 351, 356, 362, 364, 373, 380, 386, 386, 389, 414, 424, 433, 434, 437, 442, 444, 459, 468, 471, 484, 486, 495, 496, 515, 517, 540, 544, 545, 555, 562, 571, 579, 582, 586, 592, 628, 639, 660, 665, 671, 697, 697, 701, 701, 732]}, "dispersion_cm-1": {"(ζ, 0, 0)": {"ζ = 0": [0, 0, 0, 62, 78, 78, 83, 101, 122, 123, 125, 135, 145, 145, 157, 159, 168, 181, 184, 192, 196, 207, 215, 231, 240, 243, 259, 272, 273, 276, 288, 292, 303, 305, 306, 322, 322, 325, 341, 345, 349, 349, 357, 361, 382, 385, 390, 406, 417, 418, 433, 435, 437, 443, 468, 473, 479, 479, 486, 489, 494, 514, 519, 534, 539, 539, 545, 546, 553, 591, 614, 619, 628, 637, 642, 655, 660, 664, 685, 691, 699, 707, 709, 780], "ζ = 1/2*": [18, 22, 34, 54, 63, 83, 95, 97, 100, 120, 135, 145, 145, 147, 157, 159, 167, 181, 181, 188, 199, 206, 217, 230, 241, 242, 257, 271, 276, 278, 287, 292, 302, 303, 307, 320, 324, 326, 341, 344, 349, 350, 357, 364, 378, 385, 394, 408, 414, 421, 431, 431, 437, 443, 467, 472, 479, 481, 485, 490, 494, 514, 521, 532, 534, 539, 539, 553, 559, 586, 615, 619, 628, 636, 643, 654, 659, 664, 687, 691, 697, 707, 709, 780], "ζ = 1": [31, 42, 43, 44, 65, 68, 86, 99, 103, 118, 135, 145, 145, 157, 159, 162, 163, 175, 181, 186, 201, 206, 220, 228, 241, 242, 254, 270, 279, 280, 286, 291, 299, 302, 309, 318, 326, 327, 338, 345, 348, 351, 355, 370, 373, 385, 397, 412, 413, 424, 424, 429, 438, 442, 466, 472, 478, 483, 484, 491, 494, 515, 524, 528, 531, 539, 539, 553, 569, 580, 615, 619, 628, 636, 643, 654, 658, 664, 689, 691, 695, 707, 710, 780]}, "(0, ζ, 0)": {"ζ = 0": [0, 0, 0, 62, 78, 78, 83, 101, 122, 123, 125, 136, 145, 145, 157, 159, 163, 184, 184, 192, 196, 207, 214, 231, 235, 258, 272, 273, 276, 282, 288, 292, 303, 305, 318, 322, 323, 333, 341, 345, 347, 349, 360, 375, 382, 384, 385, 406, 417, 432, 434, 437, 443, 449, 456, 468, 473, 479, 486, 494, 500, 519, 519, 537, 537, 539, 545, 546, 553, 591, 614, 619, 628, 638, 642, 655, 660, 664, 687, 691, 699, 707, 710, 764], "ζ = 1/2*": [133, 141, 148, 148, 152, 153, 164, 166, 166, 186, 191, 191, 198, 203, 205, 213, 213, 235, 241, 243, 243, 250, 252, 255, 258, 258, 265, 270, 276, 281, 286, 289, 298, 298, 307, 308, 312, 312, 320, 351, 356, 361, 364, 373, 380, 386, 386, 389, 414, 424, 433, 434, 438, 441, 445, 459, 468, 471, 484, 486, 495, 496, 515, 516, 540, 544, 544, 556, 561, 572, 578, 583, 585, 592, 627, 639, 660, 665, 671, 697, 697, 701, 701, 732], "ζ = 1": [31, 42, 43, 44, 65, 68, 86, 99, 103, 118, 135, 145, 145, 157, 159, 162, 163, 175, 181, 186, 201, 206, 220, 228, 241, 242, 254, 270, 279, 280, 286, 291, 299, 302, 309, 318, 326, 327, 338, 345, 348, 351, 355, 370, 373, 385, 397, 412, 413, 424, 424, 429, 438, 442, 466, 472, 478, 483, 484, 491, 494, 515, 524, 528, 531, 539, 539, 553, 569, 580, 615, 619, 628, 636, 643, 654, 658, 664, 689, 691, 695, 707, 710, 780]}, "(0, 0, ζ)": {"ζ = 0": [0, 0, 0, 62, 78, 78, 83, 101, 122, 123, 125, 135, 145, 145, 157, 159, 164, 181, 184, 193, 196, 207, 214, 231, 235, 240, 259, 272, 273, 276, 292, 301, 303, 306, 309, 318, 322, 326, 341, 345, 349, 349, 359, 378, 382, 385, 403, 417, 418, 433, 434, 437, 443, 456, 468, 473, 478, 479, 486, 492, 494, 517, 519, 534, 539, 539, 545, 546, 553, 576, 614, 619, 628, 638, 642, 651, 660, 664, 678, 690, 691, 699, 709, 775], "ζ = 1/4*": [53, 56, 75, 80, 88, 89, 98, 103, 126, 131, 137, 145, 146, 151, 154, 157, 164, 176, 179, 180, 194, 204, 219, 238, 241, 250, 254, 256, 263, 277, 279, 288, 308, 312, 313, 318, 329, 330, 338, 349, 357, 365, 372, 382, 386, 395, 402, 404, 411, 420, 435, 439, 440, 447, 454, 457, 477, 479, 486, 489, 493, 526, 527, 533, 539, 540, 541, 549, 553, 562, 609, 620, 622, 628, 646, 656, 661, 665, 681, 690, 695, 698, 709, 778], "ζ = 1/2": [85, 92, 98, 101, 102, 108, 111, 114, 118, 122, 138, 145, 147, 152, 156, 157, 178, 180, 188, 191, 197, 202, 211, 224, 231, 242, 246, 251, 267, 270, 281, 283, 312, 312, 316, 322, 326, 341, 350, 360, 371, 372, 382, 382, 384, 387, 396, 400, 402, 414, 438, 438, 439, 448, 449, 453, 458, 465, 478, 483, 490, 519, 535, 540, 540, 541, 543, 547, 555, 557, 603, 613, 621, 628, 653, 660, 661, 662, 688, 689, 691, 699, 709, 782]}}, "density_of_states": {"bin_width_cm-1": 40, "percent_of_modes": [0, 1, 3, 8, 7, 7, 8, 8, 8, 7, 7, 6, 6, 7, 4, 3, 5, 5, 1, 0]}, "mean_frequency_cm-1": 379, "mean_frequency_by_element_cm-1": {"Mg": 316, "Zr": 228, "O": 453}, "debye_temperature_of_the_mean_frequency_K": 727, "widest_gap_cm-1": 7, "branch_groups": [{"branches": 83, "range_cm-1": [0, 725], "kinetic_energy_percent": {"O": 64, "Zr": 29}}, {"branches": 1, "range_cm-1": [732, 791], "kinetic_energy_percent": {"O": 62, "Mg": 36}}], "zero_point_energy_meV_per_atom": 70.5, "vibrational_free_energy_meV_per_atom": {"50 K": 70, "100 K": 69, "200 K": 63, "298 K": 49, "600 K": -29, "1000 K": -187}, "vibrational_entropy_J_per_K_mol_atoms": {"50 K": 0.6, "100 K": 3.2, "200 K": 10.3, "298 K": 16.9, "600 K": 31.7, "1000 K": 43.8}, "isochoric_heat_capacity_J_per_K_mol_atoms": {"50 K": 1.7, "100 K": 6.3, "200 K": 14.3, "298 K": 18.6, "600 K": 23.0, "1000 K": 24.2}, "isochoric_specific_heat_at_298_K_J_per_g_K": 0.489, "mean_on_site_force_constant_N_per_m": {"Mg": 182, "Zr": 359, "O": 216}, "rms_displacement_along_one_axis_at_298_K_Å": {"Mg": 0.081, "Zr": 0.059, "O": 0.072}, "rms_displacement_along_one_axis_at_0_K_Å": {"Mg": 0.053, "Zr": 0.032, "O": 0.053}, "rms_displacement_by_axis_at_298_K_Å": {"Mg": {"a": 0.08, "b": 0.089, "c": 0.073}, "Zr": {"a": 0.062, "b": 0.057, "c": 0.058}, "O": {"a": 0.073, "b": 0.074, "c": 0.07}}}, "ground_state": {"method": "r²SCAN", "program": "dft", "energy_above_hull_meV_per_atom": 64, "magnetic_order": "none"}, "notes_on_the_results": {"notes": ["The zone's boundary is listed only where a wave doubles the cell. The softest mode there has 75% of its kinetic energy on Zr and 25% on O, and moves the atoms mostly along b."]}, "run_times": {"this_property": ["r²SCAN single point, 234 runs: from 9 s (28 atoms, 80 k-points) to 2.5 min (56 atoms, 40 k-points) on 16 vCPUs, summing to 2.7 h.", "r²SCAN DFPT permittivity and Born charges with their ground state (28 atoms, 49 k-points, further k-points of its own for the field's response): 26 s on 16 vCPUs (AMD EPYC).", "phonopy, phonon spectrum and thermal properties from given force constants (28 atoms): 10 s on 4 vCPUs (AMD EPYC).", "phonopy, phonon density of states from given force constants (28 atoms): 5 s on 4 vCPUs (AMD EPYC).", "phonopy, phonon dispersion from given force constants (28 atoms): 2 s on 4 vCPUs (AMD EPYC).", "Together these used 44 vCPU-hours."]}}